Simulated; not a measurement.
{"formula": "YCu2B2C", "space_group": "I4/mmm", "property": "electric field gradients and quadrupole couplings", "method": {"name": "r²SCAN", "program": "dft", "known_error": "In our tests on 74 crystals, 83 quadrupole couplings of various elements lay typically 10% from the measured ones, and within 25% four times in five, though small ones can be far off."}, "notes": ["The gradients are for atoms at rest. Vzz is the tensor's principal value of largest size. A coupling is the size of eQVzz/h, for the isotope's tabulated quadrupole moment Q (Stone, IAEA, INDC(NDS)-0833, 2021)."], "caution": "Some of these results are doubtful; see the notes after them.", "structure": {"cell": {"a": 3.534, "c": 10.97}, "sites": [["Y", "2a", 0, 0, 0], ["Cu", "4d", 0, 0.5, 0.25], ["B", "4e", 0, 0, 0.3672], ["C", "2b", 0, 0, 0.5]], "relaxed_in": "r²SCAN", "starting_structure": "a calculated one from the Alexandria database"}, "values": {"sites": {"Y": {"Vzz_1e21_V_per_m2": 5.42, "asymmetry": 0.0}, "Cu": {"Vzz_1e21_V_per_m2": -0.29, "asymmetry": 0.0, "Vzz_axis": "along c", "isotope": "63Cu", "quadrupole_coupling_size_MHz": 1.55, "highest_NQR_line_MHz": 0.773}, "B": {"Vzz_1e21_V_per_m2": -1.78, "asymmetry": 0.0, "isotope": "11B", "quadrupole_coupling_size_MHz": 1.74, "highest_NQR_line_MHz": 0.872}, "C": {"Vzz_1e21_V_per_m2": -3.38, "asymmetry": 0.0}}}, "ground_state": {"method": "r²SCAN", "program": "dft", "energy_above_hull_meV_per_atom": 51, "magnetic_order": "none"}, "notes_on_the_results": {"notes": ["At Cu, a coarser mesh of k-points changes the gradient by 19%.", "By Löwdin's projections, Cu's d orbitals hold 9.62 electrons, and dxy + dx²−y² − (dxz + dyz)/2 − dz² is +0.01, with z along the axis of Vzz. These counts move charge from anions to cations, so they compare only between sites with like neighbours, and to about 0.03 electron. A positive imbalance makes Vzz more positive, but uneven p orbitals, which aren't counted, often outweigh it.", "At Y, B and C, a coarser mesh of k-points may change the gradient by up to a quarter, or by 0.04 × 10²¹ V/m² where it is small."]}, "run_times": {"this_property": ["r²SCAN single point with electric field gradients (6 atoms, 6,561 k-points): 8 s on 16 vCPUs (AMD EPYC).", "r²SCAN single point with electric field gradients (6 atoms, 2,700 k-points): 10 s on 4 vCPUs (AMD EPYC).", "r²SCAN single point (6 atoms, 1,200 k-points): 9 s on 4 vCPUs (AMD EPYC).", "Together these used 3.4 vCPU-minutes."]}}